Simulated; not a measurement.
{"material": "amorphous B₇₀Si₃₀ oxide", "nominal_atomic_percent": {"B": 26.42, "O": 62.26, "Si": 11.32}, "how_its_cells_were_made": "The learned potential PET-MAD-S 1.6 cooled 6 melts of about 98 atoms (starting temperature 4200 to 4500 K) at 120 K/ps, with its pressure corrected to DFT's, to 45% of their starting temperature, and then to 300 K in a few ps. VASP, in r²SCAN+rVV10 without spin, then relaxed each glass's atoms and volume at 0 K. Springs kept the hot anions from pairing. So fast a quench leaves more disorder than a real glass has, and the composition may really crystallise or unmix.", "cell": "Number 6 of 6. One cell's values scatter about the glass's.", "atoms_in_the_cell": {"B": 26, "O": 61, "Si": 11}, "structure": {"method": "A learned potential's quench, last relaxed in r²SCAN+rVV10 by our DFT code.", "cubic_cell_side_angstrom": 10.924, "positions_angstrom": {"B": [[0.43, 2.15, 9.94], [3.35, 10.21, 1.25], [10.91, 3.13, 4.47], [7.69, 9.34, 6.87], [9.65, 9.38, 10.84], [3.57, 4.9, 10.24], [8.19, 5.08, 9.51], [9.4, 1.9, 5.91], [9.74, 6.98, 10.17], [7.62, 0.22, 2.95], [7.84, 10.24, 4.49], [9.6, 3.14, 0.52], [0.92, 6.73, 0.78], [1.61, 7.08, 4.87], [9.55, 10.89, 7.33], [5.7, 1.64, 9.89], [2.89, 9.76, 8.25], [0.78, 0.15, 8.77], [3.94, 1.54, 2.32], [5.01, 6.77, 2.81], [7.46, 3.99, 0.63], [1.16, 9.19, 0.9], [3.89, 7.84, 4.72], [4.6, 3.31, 0.67], [8.64, 3.86, 7.33], [10.23, 6.88, 4.17]], "O": [[0.61, 3.16, 9.01], [1.49, 7.89, 1.17], [9.57, 0.56, 6.08], [1.74, 5.71, 4.92], [2.64, 7.89, 5.25], [7.75, 9.41, 5.51], [8.84, 2.56, 6.98], [1.16, 0.99, 9.77], [9.15, 8.19, 10.38], [5.47, 2.57, 10.85], [8.6, 9.96, 7.67], [3.83, 10.61, 7.73], [0.42, 7.61, 4.48], [5.4, 7.75, 10.04], [8.4, 10.0, 3.23], [5.62, 7.17, 1.67], [0.85, 3.29, 5.52], [2.69, 2.08, 7.69], [3.84, 1.44, 3.68], [4.04, 7.56, 3.4], [3.23, 8.52, 8.71], [1.23, 5.59, 1.51], [5.12, 1.77, 8.67], [0.03, 6.61, 10.68], [9.15, 6.96, 5.0], [8.96, 4.86, 6.46], [0.02, 9.57, 0.27], [8.07, 4.1, 8.55], [6.79, 4.03, 1.82], [6.64, 9.39, 0.76], [7.41, 5.01, 10.65], [4.98, 8.13, 5.49], [9.09, 6.08, 9.36], [5.79, 3.15, 4.15], [10.55, 2.27, 0.08], [6.75, 8.55, 7.44], [2.12, 4.6, 7.28], [6.55, 0.6, 10.12], [4.87, 6.71, 7.73], [5.33, 5.6, 3.42], [6.8, 6.3, 6.05], [1.56, 10.07, 8.31], [0.35, 3.65, 3.25], [8.28, 2.9, 0.32], [7.29, 0.75, 1.77], [1.99, 10.2, 1.3], [10.45, 0.32, 8.26], [3.99, 2.8, 1.78], [4.37, 4.64, 0.38], [4.01, 9.12, 0.8], [10.16, 6.06, 3.08], [4.04, 0.43, 1.54], [3.02, 3.8, 9.64], [4.73, 1.62, 6.1], [7.18, 0.54, 4.24], [9.75, 2.46, 4.7], [3.43, 3.69, 5.11], [3.31, 6.15, 9.78], [8.85, 10.48, 10.9], [9.89, 4.31, 1.17], [7.77, 4.86, 4.1]], "Si": [[8.15, 5.75, 5.39], [4.2, 7.3, 9.07], [10.91, 4.87, 2.28], [2.09, 3.42, 8.39], [5.43, 8.37, 0.6], [7.33, 10.79, 0.39], [2.08, 4.34, 5.68], [4.46, 2.49, 4.76], [6.42, 4.4, 3.34], [5.85, 7.44, 6.66], [4.09, 1.28, 7.54]]}}, "density": {"method": "The volume that VASP's r²SCAN+rVV10 gave after the learned potential's quench.", "known_error": "It was 4% from the measured density (root mean square) in 45 oxide glasses and dense films.", "g_per_cm3": 1.99}, "thermal_conductivity": {"method": "Calculated by the harmonic theory of Allen and Feldman, in r²SCAN+rVV10 without spin, by our plane-wave PAW DFT code. That relaxed the cell's atoms again at its volume, to 0.003 eV/Å, and found its force constants by perturbation theory, at 500 eV and Γ. They were interpolated to 4×4×4 wavevectors, with the long-ranged forces of the Born charges. A mode's diffusivity sums its couplings to the others by the heat flux, and we gave that sum's delta function a Gaussian's standard deviation of 2 meV, which is four spacings of the lower half of the modes. The modes have Bose–Einstein statistics, and the structure is frozen at every temperature. Anharmonicity, the long free paths of sound waves, any electrons' heat and a film's interfaces are left out.", "known_error": "It usually reads low, and it failed its check on films. For about 55 bulk oxide glasses at room temperature, it gave a median 0.8 of the measured value, and 0.65 to 1.1 for eight in ten. About a quarter of those were measured as diffusivities, which we multiplied by our own heat capacities. For 19 oxide and nitride films the median was 0.8 too, but that range was 0.5 to 1.6, and it predicted the changes between one laboratory's films no better than assuming none. In–Zn and In–Ga–Zn oxides read 0.45 to 0.75, and no oxide of Hf or Zr could be checked. Other temperatures are nearly unchecked, and the cold values can be much lower still, as Si₃N₄'s was at 100 K.", "cautions": ["Some of these results are doubtful; see the notes after them."], "at_300_k_w_per_m_k": 0.639, "along_x_y_and_z_at_300_k_w_per_m_k": [0.61, 0.63, 0.679], "by_temperature_w_per_m_k": {"100 K": 0.316, "150 K": 0.425, "200 K": 0.511, "250 K": 0.581, "300 K": 0.639, "400 K": 0.732, "500 K": 0.801, "600 K": 0.852}, "notes_on_the_results": {"cautions": ["In this cell, some interpolated modes away from Γ are imaginary, and are left out."]}}, "dielectric_response": {"method": "Perturbation theory in r²SCAN+rVV10 by our DFT code, on a shifted 2×2×2 mesh, with the ions' part from the harmonic modes at Γ. One soft mode can dominate that part in a cell.", "known_error": "These weren't themselves checked against measurements. In 356 oxide cells both constants were a median 2% above those of a method in VASP, whose static constant erred by about 25% against measured oxides. That one was 1.6 to 1.8 times too high for five of nine films with much La or Zr, and only 0.4 to 0.6 of the four highest measured constants, those of Nb₂O₅, SrTa₂O₆, LaLuO₃ and a bismuth borate.", "electronic_dielectric_constant": 2.16, "static_dielectric_constant": 3.53, "mean_born_charges_e": {"B": 2.25, "O": -1.55, "Si": 3.31}}, "run_times": ["r²SCAN+rVV10 relaxation, perturbation theory with a field and Allen–Feldman sums in our DFT code (98 atoms): 380 s on 16 vCPUs (AMD EPYC)."]}